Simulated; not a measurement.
{"formula": "Y2Cu2Zn15", "space_group": "R-3m", "property": "Bader charges", "method": {"name": "r²SCAN, with Bader's analysis of the density", "program": "our DFT code", "known_error": "In our tests on over 100 crystals, our DFT code's and VASP's mean charges of an element differed by 0.01 e in the median, and by about 0.3 e at most, in perchlorates, where our DFT code's match a calculation with all the electrons."}, "notes": ["Sites are numbered by element in the order of the structure's list, and are given only where an element's atoms differ by 0.05 e or more.", "A Bader charge is not an oxidation state: in a salt it's usually smaller, and in an alloy it also counts how the atoms share the space.", "Our own script averages the atoms' charges, and gives any maximum of the density on a bond between two like atoms of a non-metal or metalloid to those atoms.", "Electrons between the atoms, as in an electride, count as an atom's unless the density has a maximum there."], "values": {"mean_charges_e": {"Y": 1.64, "Cu": -0.25, "Zn": -0.19}, "charges_of_unlike_sites_e": {"Zn1": -0.12, "Zn2": -0.18, "Zn3": -0.23}, "mean_basin_volumes_Å3": {"Y": 16.3, "Cu": 14.6, "Zn": 15.1}}, "structure": {"cell": {"a": 8.795, "c": 12.924}, "sites": [["Y", "6c", 0, 0, 0.3356], ["Cu", "6c", 0, 0, 0.0998], ["Zn", "9d", 0.5, 0, 0.5], ["Zn", "18f", 0.2897, 0, 0], ["Zn", "18h", 0.1643, 0.8357, 0.4861]], "relaxed_in": "r²SCAN", "starting_structure": "a calculated one from the Alexandria database"}, "ground_state": {"method": "r²SCAN", "program": "our DFT code", "energy_above_hull_meV_per_atom": 29, "magnetic_order": "none"}, "run_times": {"this_property": ["Our DFT code, r²SCAN single point with Bader charges (19 atoms, 400 k-points): 23 s on 16 vCPUs (AMD EPYC)."]}}